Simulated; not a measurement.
{"formula": "Hf4AlC2Sb", "space_group": "P-6m2", "property": "optical response and colour of a metal", "method": {"name": "r²SCAN", "program": "dft", "known_error": "In our tests on 21 metals, its reflectance near 633 nm missed the measured one by 4 percentage points in the median, but by 19 to 28 in copper, TiN and AuAl₂, and in an earlier test by 38 in VN."}, "notes": ["The spectrum is that of independent particles, without local fields or spin–orbit coupling. The free electrons' damping isn't calculated, but taken as 0.1 eV. The transitions between bands are smeared by 0.1 eV, and their lifetimes, which would smooth peaks and dips, are left out.", "A reflectance is a flat surface's at normal incidence, and the colour is that of its mirror reflection in daylight. They and ε are means over polarisations. The film is free-standing and has that mean ε, and the sunlight is AM1.5G. The sphere is far smaller than the wavelength, and a value for a range is a mean over photon energy. The dip is the lowest clear local minimum from 390 to 750 nm, and its place is only rough.", "The lowest plasmon is taken as the first energy at which ε₁ rises through zero with an ε₂ under 2, or under 5 if that zero is sharp. The strongest peak of energy loss can lie far higher. Over 8 eV ε₁ often grazes zero, so the plasmon can be many eV wide, and another zero could have counted. Its energy hasn't been tested against measurement."], "structure": {"cell": {"a": 3.328, "c": 14.108}, "sites": [["Hf", "2g", 0, 0, 0.3373], ["Hf", "2h", "1/3", "2/3", 0.1633], ["Al", "1a", 0, 0, 0], ["C", "2i", "2/3", "1/3", 0.2514], ["Sb", "1d", "1/3", "2/3", 0.5]], "relaxed_in": "r²SCAN", "starting_structure": "a calculated one from the Open Quantum Materials Database"}, "values": {"unscreened_plasma_energy_of_free_electrons_eV": 4.25, "least_unscreened_plasma_energy_over_polarisations_eV": 2.05, "polarisation_of_plasmon_and_onset": "across c", "lowest_plasmon_eV": 19.06, "interband_onset_eV": null, "reflectance_percent": {"450 nm": 43, "550 nm": 52, "633 nm": 56, "650 nm": 56}, "permittivity_at_633_nm": {"ε1": -2.6, "ε2": 16}, "dip_in_reflectance": {"wavelength_nm": 400, "reflectance_percent": 37}, "interband_ε2": {"0.5 eV": 54, "0.75 eV": 51, "1 eV": 33, "1.25 eV": 25, "1.5 eV": 23, "2 eV": 15, "3 eV": 9.6, "5 eV": 9.7}, "plasmonic_quality_−ε1/ε2_at_633_nm": 0.16, "colour_CIELAB": {"L*": 77, "a*": 0, "b*": 9, "C*": 9}, "sunlight_absorbed_by_an_opaque_piece_percent": 43, "daylight_through_a_10_nm_film_percent": 30, "width_of_hyperbolic_range_eV": 0.0, "absorption_of_a_small_sphere_in_water_um2_per_um3": {"400 to 700 nm": 19, "700 to 1350 nm": 5.4}, "mean_interband_ε2_from_800_to_2500_nm": 37}, "ground_state": {"method": "r²SCAN", "program": "dft", "energy_above_hull_meV_per_atom": 44, "magnetic_order": "none"}, "notes_on_the_results": {"notes": ["The free electrons' plasma energy is 4.25 eV (5.0 across c and 2.0 along c). The plasmon is given for light polarised across c, where the crystal conducts best. That polarisation's ε₁ first rises through zero at 2.63 eV, but with an ε₂ of 11 that is too damped to count as a plasmon. The lowest zero that is sharp, or has little loss, is the plasmon at 19.06 eV.", "For light polarised across c, the ε₂ of the transitions between bands is already over 1 at 0.3 eV, the lowest energy that is looked at, so no onset is given. A clear window, in which it stays under 1 just above the plasmon, is looked for only where the plasmon lies under 5 eV.", "At 633 nm, by axis, ε is −7.0 + 16i across c and 6.3 + 17i along c. Depending on the polarisation, it reflects 60% across c and 47% along c, a contrast of 13 points.", "Between 0.5 and 5 eV, a small sphere of it in water absorbs with its most prominent peak at 2.92 eV, where its cross-section for each volume is 26 μm² per μm³ and ε is 0.32 + 9.3i for the polarisation that absorbs most. By 5 eV that cross-section has risen further, to 46. The sphere's plasmon needs ε₁ near −3.5 and a small ε₂.", "From 1.27 eV to 2.43 eV, ε₁ is negative for one polarisation and positive for another, and that is the widest of several such stretches. But to count as hyperbolic it has to be larger in size than ε₂ in both, and no such range is 0.05 eV wide. Within that stretch it comes nearest at 1.61 eV, where ε is −11 + 23i across c and 8.0 + 16i along c."]}, "run_times": {"this_property": ["r²SCAN single point with independent-particle optics (8 atoms, 507 k-points, 127 bands, k·p interpolation between the k-points): 98 s on 4 vCPUs (AMD EPYC)."]}}